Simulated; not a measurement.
{"formula": "Ca6Zn5Sn", "space_group": "Immm", "property": "Bader charges", "method": {"name": "r²SCAN, with Bader's analysis of the density", "program": "our DFT code", "known_error": "In our tests on over 100 crystals, our DFT code's and VASP's mean charges of an element differed by 0.01 e in the median, and by about 0.3 e at most, in perchlorates, where our DFT code's match a calculation with all the electrons."}, "notes": ["Sites are numbered by element in the order of the structure's list, and are given only where an element's atoms differ by 0.05 e or more.", "A Bader charge is not an oxidation state: in a salt it's usually smaller, and in an alloy it also counts how the atoms share the space.", "Our own script averages the atoms' charges, and gives any maximum of the density on a bond between two like atoms of a non-metal or metalloid to those atoms.", "Electrons between the atoms, as in an electride, count as an atom's unless the density has a maximum there.", "The values leave out spin–orbit coupling."], "values": {"mean_charges_e": {"Ca": 1.3, "Zn": -1.21, "Sn": -1.77}, "charges_of_unlike_sites_e": {"Zn1": -1.15, "Zn2": -1.34, "Zn3": -1.11}, "mean_basin_volumes_Å3": {"Ca": 15.4, "Zn": 33.1, "Sn": 43.4}}, "structure": {"cell": {"a": 5.181, "b": 7.459, "c": 15.58}, "sites": [["Ca", "4g", 0, 0.2419, 0], ["Ca", "8l", 0, 0.2538, 0.3311], ["Zn", "2b", 0, 0.5, 0.5], ["Zn", "4i", 0, 0, 0.166], ["Zn", "4j", 0.5, 0, 0.3329], ["Sn", "2c", 0.5, 0.5, 0]], "relaxed_in": "r²SCAN", "starting_structure": "a calculated one from the Alexandria database"}, "ground_state": {"method": "r²SCAN", "program": "our DFT code", "energy_above_hull_meV_per_atom": 65, "magnetic_order": "none"}, "run_times": {"this_property": ["Our DFT code, r²SCAN single point with Bader charges (12 atoms, 320 k-points): 16 s on 16 vCPUs (AMD EPYC)."]}}